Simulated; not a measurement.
{"formula": "Y4Nb2In3C3", "space_group": "C2/c", "property": "electric field gradients and quadrupole couplings", "method": {"name": "r²SCAN", "program": "dft", "known_error": "In our tests on 74 crystals, 83 quadrupole couplings of various elements lay typically 10% from the measured ones, and within 25% four times in five, though small ones can be far off."}, "notes": ["The gradients are for atoms at rest. Vzz is the tensor's principal value of largest size. A coupling is the size of eQVzz/h, for the isotope's tabulated quadrupole moment Q (Stone, IAEA, INDC(NDS)-0833, 2021). A site's number counts its element's sites in the structure's order.", "Spin–orbit coupling is left out, which can move the gradients at and beside In. In our tests it moved some heavy elements' by next to nothing, and Bi's in Bi₂Se₃ by over half."], "values": {"sites": {"Y1": {"Vzz_1e21_V_per_m2": 3.4, "asymmetry": 0.72}, "Y2": {"Vzz_1e21_V_per_m2": 3.2, "asymmetry": 0.64}, "Nb": {"Vzz_1e21_V_per_m2": 7.1, "asymmetry": 0.38, "isotope": "93Nb", "quadrupole_coupling_size_MHz": 54.9, "highest_NQR_line_MHz": 9.05}, "In1": {"Vzz_1e21_V_per_m2": -23.9, "asymmetry": 0.63, "Vzz_axis": "at 89° to its shortest bond (to In)", "isotope": "115In", "quadrupole_coupling_size_MHz": 445, "highest_NQR_line_MHz": 71.8}, "In2": {"Vzz_1e21_V_per_m2": -23.0, "asymmetry": 0.62, "Vzz_axis": "at 89° to its shortest bond (to In)", "isotope": "115In", "quadrupole_coupling_size_MHz": 430, "highest_NQR_line_MHz": 69.3}, "C1": {"Vzz_1e21_V_per_m2": -1.0, "asymmetry": 0.15}, "C2": {"Vzz_1e21_V_per_m2": 0.87, "asymmetry": 0.2}}}, "structure": {"cell": {"a": 10.422, "b": 6.048, "c": 15.54, "beta": 103.71}, "sites": [["Y", "8f", 0.1161, 0.0727, 0.0929], ["Y", "8f", 0.212, 0.09, 0.4071], ["Nb", "8f", 0.0642, 0.4115, 0.9302], ["In", "4e", 0, 0.8633, 0.25], ["In", "8f", 0.14, 0.443, 0.2463], ["C", "4c", 0.25, 0.25, 0], ["C", "8f", 0.0732, 0.2801, 0.4999]], "relaxed_in": "r²SCAN", "starting_structure": "a calculated one from the Open Quantum Materials Database"}, "ground_state": {"method": "r²SCAN", "program": "dft", "energy_above_hull_meV_per_atom": 66, "magnetic_order": "none"}, "notes_on_the_results": {"notes": ["By Löwdin's projections, In1's p orbital along the axis of Vzz holds 1.02 electrons, and the two across it 0.64 each on average; In2's p orbital along the axis of Vzz holds 1.01 electrons, and the two across it 0.64 each on average. These counts move charge from anions to cations, so they compare only between sites with like neighbours, and to about 0.03 electron. In our tests such counts followed large changes of a gradient, but not always those of about 10%.", "At Y1, Y2, Nb, C1 and C2, a coarser mesh of k-points may change the gradient by up to a quarter, or by 0.04 × 10²¹ V/m² where it is small."]}, "run_times": {"this_property": ["r²SCAN single point with electric field gradients, 2 runs (24 atoms): 33 s (192 k-points) and 60 s (432 k-points) on 16 vCPUs (Intel Xeon).", "r²SCAN single point (24 atoms, 192 k-points): 60 s on 16 vCPUs (Intel Xeon).", "Together these used 41 vCPU-minutes."]}}